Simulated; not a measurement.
{"formula": "BaAu2SnS4", "space_group": "I222", "property": "Seebeck coefficient against doping and temperature", "of": {"carriers": "holes"}, "method": {"name": "Boltzmann equation at a constant relaxation time, on r²SCAN's bands with spin–orbit coupling and without rVV10", "program": "Our DFT code and BoltzTraP2 26.3.1", "known_error": "In our tests on 18 doped crystals with gaps under 1 eV in r²SCAN, it missed 76 measured coefficients by 24 μV/K in the median, and nine in ten by under 100."}, "notes": ["BoltzTraP2 interpolated the bands from 146 k-points that symmetry leaves distinct, and misses further points near the edges by about 1 meV.", "Each mass is that of one parabolic band with as many holes and the same conductivity or Seebeck coefficient. Those are of the holes alone, and count the undoped crystal's own among them.", "The values without an axis are for grains of all orientations side by side.", "While one sign of carrier conducts, the coefficient depends on how the relaxation time changes with energy, and not on its length. The second set of values has scattering in proportion to the density of states, which in doped crystals missed measurements by more, nearly always falling short, and sometimes had the wrong sign.", "The highest power factor is sought among the dopings of 10¹⁷ to 10²¹ per cm³ that give the coefficient the carriers' own sign, and leave the Fermi level within 0.5 eV of the gap.", "Doping only moves the Fermi level in the static crystal's bands, which is crude at 10²¹ per cm³. Phonon drag and polarons are left out, and whether the crystal can be so doped or so heated isn't calculated."], "caution": "Some of these results are doubtful; see the notes after them.", "values": {"net_doping_per_cm3": [1e+18, 1e+19, 1e+20, 1e+21], "seebeck_coefficient_microvolt_per_K": {"300 K": [448, 254, 90, 19], "600 K": [534, 338, 154, 37], "900 K": [566, 388, 198, 55]}, "seebeck_coefficient_with_scattering_by_density_of_states_microvolt_per_K": {"300 K": [404, 211, 59, -2], "600 K": [486, 290, 110, -3], "900 K": [499, 336, 148, 1]}, "seebeck_coefficient_by_axis_microvolt_per_K": {"a": {"300 K": [463, 268, 101, 26], "600 K": [554, 357, 171, 51], "900 K": [552, 410, 220, 74]}, "b": {"300 K": [448, 254, 89, 17], "600 K": [533, 336, 152, 32], "900 K": [572, 386, 196, 46]}, "c": {"300 K": [443, 249, 86, 18], "600 K": [528, 332, 148, 37], "900 K": [562, 382, 193, 56]}}, "conductivity_over_relaxation_time_1e18_per_ohm_m_s": {"300 K": [0.044, 0.45, 4.3, 30], "600 K": [0.043, 0.43, 4.1, 29], "900 K": [0.041, 0.4, 3.9, 27]}, "conductivity_over_relaxation_time_by_axis_1e18_per_ohm_m_s": {"a": {"300 K": [0.015, 0.16, 1.8, 18], "600 K": [0.017, 0.17, 1.8, 17], "900 K": [0.019, 0.18, 1.8, 16]}, "b": {"300 K": [0.071, 0.71, 6.9, 45], "600 K": [0.068, 0.68, 6.6, 43], "900 K": [0.065, 0.63, 6.1, 40]}, "c": {"300 K": [0.047, 0.47, 4.4, 26], "600 K": [0.044, 0.43, 4.1, 26], "900 K": [0.041, 0.39, 3.7, 24]}}, "undoped_seebeck_coefficient_microvolt_per_K": {"600 K": -133, "900 K": -31}, "undoped_seebeck_coefficient_with_scattering_by_density_of_states_microvolt_per_K": {"600 K": -428, "900 K": -228}, "undoped_seebeck_coefficient_by_axis_microvolt_per_K": {"a": {"600 K": -616, "900 K": -383}, "b": {"600 K": 175, "900 K": 200}, "c": {"600 K": -55, "900 K": 10}}, "undoped_conductivity_over_relaxation_time_1e18_per_ohm_m_s": {"600 K": 0.00022, "900 K": 0.0093}, "undoped_conductivity_over_relaxation_time_by_axis_1e18_per_ohm_m_s": {"a": {"600 K": 0.00019, "900 K": 0.0082}, "b": {"600 K": 0.00025, "900 K": 0.011}, "c": {"600 K": 0.0002, "900 K": 0.0086}}, "undoped_carriers_of_each_sign_per_cm3": {"600 K": 2100000000000000.0, "900 K": 1.1e+17}, "fermi_level_below_the_valence_band_top_eV": {"300 K": [-0.07, -0.01, 0.1, 0.45], "600 K": [-0.2, -0.07, 0.08, 0.43], "900 K": [-0.34, -0.16, 0.05, 0.41]}, "conductivity_mass_in_electron_masses": {"300 K": [0.63, 0.63, 0.65, 0.95], "600 K": [0.66, 0.66, 0.68, 0.99], "900 K": [0.7, 0.7, 0.73, 1.1]}, "seebeck_mass_in_electron_masses": {"300 K": [0.7, 0.7, 0.68, 0.63], "600 K": [0.69, 0.69, 0.68, 0.62], "900 K": [0.68, 0.68, 0.68, 0.62]}, "highest_power_factor_over_relaxation_time_1e10_W_per_m_K2_s": {"300 K": 3.8, "600 K": 9.8, "900 K": 16}, "doping_at_that_power_factor_per_cm3": {"300 K": 5e+19, "600 K": 1e+20, "900 K": 2e+20}, "seebeck_coefficient_at_that_power_factor_microvolt_per_K": {"300 K": 136, "600 K": 146, "900 K": 153}, "gap_of_these_bands_eV": 0.99}, "structure": {"cell": {"a": 6.533, "b": 7.811, "c": 8.136}, "sites": [["Ba", "2a", 0, 0, 0], ["Au", "4j", 0, 0.5, 0.1806], ["Sn", "2c", 0, 0, 0.5], ["S", "8k", 0.2125, 0.1758, 0.323]], "relaxed_in": "r²SCAN+rVV10", "starting_structure": "a calculated one, made by putting other elements into a structure from the Materials Project or the Crystallography Open Database and relaxing it with the learned potential PET-OMat"}, "ground_state": {"method": "r²SCAN+rVV10", "program": "our DFT code", "energy_above_hull_meV_per_atom": 24, "magnetic_order": "none"}, "repeats": [{"of": "Boltzmann transport at a constant relaxation time", "report": ["It rests on VASP's bands in r²SCAN, with spin–orbit coupling. Only the bands were repeated. Any amount by which they were moved apart is set by the first code's gaps, and is unchecked. The interpolation, the sums and what is assumed of the scattering are the same for both codes.", "The bands then have a gap of 1.02 eV.", "At the same dopings, the Seebeck coefficients in μV/K are 449, 254, 90 and 19 at 300 K; 535, 338, 154 and 38 at 600 K; 572, 389, 199 and 55 at 900 K.", "Undoped, the coefficient is −139 at 600 K; −29 at 900 K.", "The doped conductivities over the relaxation time, in 10¹⁸/(Ω m s), are 0.044, 0.45, 4.3 and 30 at 300 K; 0.043, 0.43, 4.1 and 29 at 600 K; 0.041, 0.4, 3.9 and 27 at 900 K."], "run_times": {"this_calculation": ["BoltzTraP2, band interpolation and Boltzmann transport (8 atoms, 8 bands, 146 irreducible k-points): 4 s on 4 vCPUs (AMD EPYC).", "BoltzTraP2, band interpolation and search for valleys (8 atoms, 8 bands, 146 irreducible k-points): 3 s on 4 vCPUs (AMD EPYC)."]}}], "notes_on_the_results": {"notes": ["The undoped crystal's own electrons and holes change the coefficient by 10 μV/K or more up to 10¹⁸ per cm³ at 900 K, and the second set's often at heavier doping and lower temperature too. Those values hang on the gap, and on giving electrons and holes the same relaxation time. r²SCAN usually makes a gap too narrow. HSE06 gives these bands a gap of 1.46 eV.", "The bands have a gap of 0.99 eV, against a gap of 1.04 eV without spin–orbit coupling.", "Within 0.3 eV of their top, the valence bands have maxima at the zone-boundary point k = (0, 0, 1) (one valley). Here k is in the reciprocal axes of the conventional cell. Valleys with a barrier of under 15 meV between them count as one.", "The undoped values hang on the gap, and the coefficient above all on the assumption that electrons and holes have the same relaxation time. At 600 K they hold only for a perfect crystal, since a real one's defects can outnumber so few carriers. At 300 K the gap is too wide for the sums to give them.", "The remaining notes are on the crystal's structure and ground state.", "The crystal lies 24 meV per atom above another structure of this formula, one from OQMD in space group C222_1.", "At its size, the gap in r²SCAN+rVV10 is typically 20 to 40% too narrow, by our tests, and can be under half the real one."]}, "run_times": {"this_property": ["Our DFT code, r²SCAN single point, 2 runs (8 atoms): 8 s (45 k-points) and 14 s (192 k-points) on 4 vCPUs (AMD EPYC).", "Our DFT code, r²SCAN single point with band energies, 2 runs (8 atoms, 45 k-points): 10 s (bands at 8 k-points) and 16 s (bands at 51 k-points) on 4 vCPUs (AMD EPYC).", "Our DFT code, r²SCAN+SOC single point with band energies, 3 runs (8 atoms, 45 k-points): from 12 s (bands at 83 k-points) to 14 s (bands at 61 k-points) on 16 vCPUs, summing to 39 s.", "BoltzTraP2, band interpolation and Boltzmann transport (8 atoms, 8 bands, 146 irreducible k-points): 9 s on 4 vCPUs (Intel Xeon).", "BoltzTraP2, band interpolation and search for valleys (8 atoms, 8 bands, 146 irreducible k-points): 4 s on 4 vCPUs (Intel Xeon).", "Together these used 14 vCPU-minutes."]}}